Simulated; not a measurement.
{"formula": "LiC8O4N2H18Br", "space_group": "Fdd2", "property": "a calculation that gave no result", "of": {"calculation": "a switching path"}, "method": {"name": "a switching path, for the crystal as relaxed in r²SCAN+rVV10", "program": "The DFT code for the ground state"}, "notes": ["The remaining notes are on the crystal's structure and ground state.", "The gap in r²SCAN+rVV10 is typically 20 to 30% too narrow, by our tests."], "structure": {"cell": {"a": 14.186, "b": 14.751, "c": 12.225}, "sites": [["Li", "8a", 0, 0, 0.001], ["C", "16b", 0.0208, 0.1995, 0.3859], ["C", "16b", 0.0753, 0.2493, 0.041], ["C", "16b", 0.0966, 0.2369, 0.5613], ["C", "16b", 0.1008, 0.1645, 0.1046], ["O", "16b", 0.0555, 0.0931, 0.0894], ["O", "16b", 0.079, 0.4229, 0.417], ["N", "16b", 0.0176, 0.2577, 0.4853], ["H", "16b", 0.0099, 0.1295, 0.4112], ["H", "16b", 0.0296, 0.325, 0.4603], ["H", "16b", 0.0355, 0.2785, 0.8312], ["H", "16b", 0.0752, 0.3097, 0.0925], ["H", "16b", 0.0892, 0.2081, 0.3475], ["H", "16b", 0.0902, 0.1665, 0.5871], ["H", "16b", 0.0922, 0.2822, 0.6313], ["H", "16b", 0.0877, 0.4985, 0.7674], ["H", "16b", 0.12, 0.0079, 0.7284], ["Br", "8a", 0, 0, 0.5676]], "relaxed_in": "r²SCAN+rVV10", "starting_structure": "a measured one from the Crystallography Open Database"}, "ground_state": {"method": "r²SCAN+rVV10", "program": "dft", "energy_above_hull_meV_per_atom": 120, "magnetic_order": "none"}, "notes_on_the_results": {"notes": ["The polarisation would be the change from a reference, a non-polar structure halfway to the reversed crystal, and each one that DFT was given couldn't be relaxed, or changed too far as it relaxed. The search found only far references, which take a large shear, or a shift of over 1.2 Å for some atom or 0.56 Å as a root mean square. A real crystal may well not switch by so long a route."]}, "run_times": {"this_calculation": ["The learned potential PET-OMat, screening of polarisation-switching paths (68 atoms, 2 paths): 89 s on 4 vCPUs (Intel Xeon).", "r²SCAN+rVV10 relaxation, unconverged, 2 runs (68 atoms, 16 k-points, 30 steps): 1.8 to 2.3 min each on 16 vCPUs.", "r²SCAN+rVV10 relaxation, 6 runs (68 atoms): from 12 s (32 k-points, 2 steps) to 85 s (16 k-points, 16 steps) on 16 vCPUs, summing to 4.5 min.", "Together these used 2.4 vCPU-hours."]}}